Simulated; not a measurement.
{"material": "amorphous SiO₂/largely crystalline HfO₂ with an oxide layer of 50% Al and 50% Y", "family": "dipole layers between amorphous silica and largely crystalline hafnia", "design": {"dopant": "Y", "codopant": "Al", "share": 50}, "added_cations_1e14_per_cm2": {"Al": 3.63, "Y": 3.63}, "method": "Learned potentials made this structure. NEP89 quenched the two films, and PET-MAD relaxed them, and then, with every mass set to 25 u, melted the middle of the stack at 5000 K, held it at 3200 K for 4.5 ps, cooled it to 1400 K in 9 ps and then to 100 K, and relaxed it. r²SCAN at 500 eV (PAW, Γ point, dipole correction) then relaxed it for up to 12 steps, towards 0.12 eV/Å. Atoms tagged 0 stayed where the potentials put them, and those tagged 2 moved as one body. The undoped stacks' and crystalline oxides' values were calculated beforehand in the DFT code, with the same PAW files. A threshold shift is the vacuum step of a blank, which is the same stack with a layer of HfO₂, less this stack's.", "check_against_measurements": "This method missed its check: for six elements, differences between mean shifts were 0.32 V off, where 0.25 was allowed and predicting no change gives 0.44. That supports a large change's direction, and not its size. The other quantities are unchecked. Measured with Al alone, in other stacks: +40 mV for each 10¹⁴/cm² (Suarez-Segovia et al., IEEE Electron Device Letters), and +0.12 V for 0.56 nm of its oxide (Zheng et al., IEEE Transactions on Electron Devices, 2022). Measured with Y alone, in other stacks: −0.14 V for 0.1 nm of its oxide, and −0.22 V for 0.7 nm (Zheng et al., IEEE Transactions on Electron Devices, 2022).", "limits": "There is no silicon channel, gate metal or fixed charge, and the layer was put at the interface by hand. The potentials have no explicit long-range electrostatics. PET-MAD's energies favour large dipoles more than r²SCAN's do, so it probably exaggerates differences between layers. The slab's free faces can set its gap. The melt's height is fixed by an assumed volume for each oxide, which the added thickness mostly repeats.", "note": "This is one small glass. Its step scatters from glass to glass by 0.6 to 1.2 V, depending on the layer, so only the mean of many is a prediction. A state's shares are as the DFT code divides it among the atoms, and another division would give other shares.", "zero_of_the_shifts": "The blank only adds HfO₂ to HfO₂, which should shift nothing, yet its vacuum step lies 0.26 ± 0.05 V from that of the stack with no layer, for an unknown cause. So the zero of these shifts is unsure by about that much, and those from the blank were mostly more negative than the measured ones. This layer's mean shift is negative from the blank and positive from the stack with no layer, so the calculation doesn't show which way it moves a threshold.", "threshold_shift_of_all_cells_V": {"mean": -0.181, "standard_error": 0.07, "cells": 128, "mean_from_the_stack_with_no_layer": 0.084}, "r2SCAN": {"vacuum_step_hafnia_less_silica_eV": -0.65, "slab_gap_eV": 4.199, "highest_filled_state_shares": {"O": 0.96, "Si": 0.02, "Hf": 0.01, "Y": 0.01, "Al": 0.0}, "lowest_empty_state_shares": {"O": 0.41, "Si": 0.0, "Hf": 0.59, "Y": 0.0, "Al": 0.0}, "threshold_shift_V": -0.977, "largest_force_left_eV_per_angstrom": 0.486, "dopants": {"Al": {"effective_coordination_number": 4.39, "oxygen_bond_angstrom": 1.806, "share_of_its_oxygens_on_Si": 0.24, "share_of_its_oxygens_on_Hf": 0.82}, "Y": {"effective_coordination_number": 5.52, "oxygen_bond_angstrom": 2.297, "share_of_its_oxygens_on_Si": 0.58, "share_of_its_oxygens_on_Hf": 0.47}}, "Si_O_Si_bridges": 39, "oxygens_on_one_Si": 18, "O_O_bonds": 0}, "structure_from_the_learned_potentials": {"cell_angstrom": [10.5, 10.5, 29.0], "elements": "O O O Si O Si Si Si O O O O O O Si O Si Si O O O O O O Si O Si O O Si Si Si O Si O O O Si Si O O O O O O O O Si O O O Si O Si O O O O O O Si O Si O Si O Si O Si O Si O O O O O O O Hf O O O O O O Hf Hf Hf O Hf O Hf O O Hf O O O O O O O O O O Hf O O Hf O O O O Hf O Hf Hf O O O O Hf O Hf O O Hf O O O Hf Hf O O Hf Hf Hf Hf O Hf Hf O O Hf Y O Y O Y O O O O O Al Al O Al Al O O Y O O", "tags": "10100011111111100111100011000101010111110011101110101110000000100111000011211211212212221111122212121121122211221111222221211221111121222221222111111111111111111111", "positions_angstrom": [[0.08, 9.047, 13.309], [4.009, 0.845, 5.84], [1.301, 3.388, 12.298], [4.506, 9.771, 5.954], [3.148, 3.468, 6.307], [2.521, 4.906, 6.903], [2.639, 6.097, 9.496], [8.904, 3.003, 9.299], [4.757, 2.274, 13.849], [9.601, 6.727, 14.363], [6.577, 5.331, 10.862], [1.9, 9.233, 15.168], [1.854, 7.408, 8.927], [7.535, 5.863, 13.225], [6.298, 3.764, 10.703], [4.399, 2.02, 8.2], [7.486, 9.611, 6.146], [4.126, 2.09, 9.88], [2.645, 0.322, 13.149], [4.972, 1.328, 11.161], [6.791, 0.701, 13.076], [7.993, 0.663, 6.005], [10.472, 0.589, 6.389], [8.596, 8.468, 5.732], [5.699, 1.766, 12.565], [5.84, 7.521, 11.824], [9.773, 7.464, 6.288], [3.448, 8.718, 5.243], [9.188, 4.302, 8.417], [3.05, 9.501, 14.002], [3.411, 1.947, 6.902], [9.038, 6.438, 12.857], [0.634, 7.739, 5.398], [0.462, 4.326, 11.262], [2.069, 1.305, 7.56], [3.083, 1.073, 19.066], [9.786, 0.064, 11.461], [7.614, 0.632, 14.471], [9.898, 9.015, 11.835], [7.375, 3.039, 9.78], [2.666, 6.396, 6.195], [0.243, 10.16, 8.785], [8.762, 7.819, 12.042], [2.614, 1.837, 10.286], [1.576, 5.152, 10.362], [9.349, 5.873, 6.215], [5.314, 9.377, 10.05], [2.542, 0.62, 17.538], [0.224, 8.294, 10.598], [8.902, 1.745, 8.283], [4.74, 3.601, 10.237], [9.834, 4.478, 6.928], [3.771, 6.741, 10.476], [6.2, 6.01, 12.295], [10.054, 3.149, 10.479], [1.863, 9.152, 7.083], [10.144, 7.732, 7.864], [6.03, 9.548, 5.373], [9.42, 3.087, 6.123], [0.948, 4.583, 7.077], [9.185, 1.55, 6.683], [3.348, 5.159, 8.261], [5.074, 7.745, 10.404], [7.209, 9.273, 7.709], [2.166, 7.961, 5.969], [6.485, 3.144, 12.187], [0.534, 8.429, 9.031], [9.947, 5.367, 12.016], [1.078, 0.036, 7.445], [4.611, 9.432, 7.552], [5.838, 8.989, 8.507], [5.655, 7.423, 8.895], [6.176, 5.649, 18.01], [2.96, 6.832, 16.564], [1.67, 4.33, 23.704], [6.965, 3.477, 15.822], [8.802, 5.9, 18.164], [4.109, 0.821, 23.754], [9.732, 7.708, 18.388], [9.46, 4.324, 16.238], [1.705, 2.583, 21.748], [4.294, 4.161, 16.676], [1.669, 0.83, 23.701], [6.922, 7.824, 23.705], [8.252, 0.916, 19.752], [5.546, 4.324, 22.231], [0.298, 4.327, 22.229], [8.215, 6.073, 23.329], [0.639, 4.314, 20.101], [6.998, 2.411, 19.658], [3.114, 9.544, 17.636], [1.978, 6.246, 19.7], [2.582, 4.86, 14.753], [4.112, 4.323, 23.755], [5.546, 0.822, 22.232], [9.359, 0.826, 23.757], [4.497, 9.283, 14.95], [1.707, 9.575, 21.747], [4.906, 5.388, 13.056], [9.362, 4.325, 23.754], [9.165, 9.652, 18.455], [8.136, 7.699, 19.763], [9.678, 2.578, 21.939], [0.436, 8.202, 16.829], [5.663, 8.14, 20.157], [8.213, 9.573, 23.33], [9.683, 9.578, 21.941], [4.43, 2.573, 21.941], [7.341, 9.563, 19.63], [5.764, 4.294, 20.124], [6.956, 6.076, 21.746], [9.681, 6.075, 21.936], [3.138, 7.796, 19.576], [6.353, 8.99, 16.008], [5.712, 2.654, 18.113], [9.958, 4.18, 18.233], [8.212, 2.575, 23.332], [4.431, 9.572, 21.939], [6.958, 9.569, 21.748], [6.921, 4.327, 23.702], [1.671, 7.824, 23.698], [2.398, 4.851, 16.767], [1.707, 6.072, 21.742], [9.885, 8.546, 15.109], [8.316, 3.984, 19.595], [4.432, 6.073, 21.939], [0.295, 0.828, 22.231], [5.686, 0.563, 20.116], [0.396, 1.336, 19.949], [5.997, 7.128, 15.441], [5.226, 2.374, 16.091], [1.861, 2.622, 19.639], [9.363, 7.823, 23.751], [8.065, 9.581, 14.702], [0.298, 7.824, 22.226], [5.55, 7.822, 22.232], [2.962, 6.072, 23.327], [2.961, 2.574, 23.33], [4.111, 7.822, 23.755], [7.304, 5.813, 19.634], [2.963, 9.571, 23.329], [6.955, 2.573, 21.749], [6.918, 0.824, 23.702], [4.291, 9.41, 19.424], [4.021, 6.859, 14.559], [9.12, 2.208, 17.661], [7.602, 5.764, 16.133], [5.97, 9.403, 17.982], [3.328, 3.817, 13.107], [3.451, 1.425, 16.469], [0.901, 5.843, 17.976], [0.939, 0.549, 17.483], [6.486, 0.712, 15.7], [0.405, 7.563, 20.02], [4.971, 4.364, 18.417], [9.907, 0.785, 18.534], [3.248, 4.669, 18.975], [2.177, 8.396, 16.669], [8.607, 2.8, 16.03], [3.132, 8.138, 13.137], [1.327, 3.285, 17.757], [1.189, 1.117, 11.751], [8.813, 1.652, 14.726], [8.293, 7.932, 16.528]]}, "structure_after_r2SCAN": {"cell_angstrom": [10.5, 10.5, 29.0], "elements": "O O O Si O Si Si Si O O O O O O Si O Si Si O O O O O O Si O Si O O Si Si Si O Si O O O Si Si O O O O O O O O Si O O O Si O Si O O O O O O Si O Si O Si O Si O Si O Si O O O O O O O Hf O O O O O O Hf Hf Hf O Hf O Hf O O Hf O O O O O O O O O O Hf O O Hf O O O O Hf O Hf Hf O O O O Hf O Hf O O Hf O O O Hf Hf O O Hf Hf Hf Hf O Hf Hf O O Hf Y O Y O Y O O O O O Al Al O Al Al O O Y O O", "tags": "10100011111111100111100011000101010111110011101110101110000000100111000011211211212212221111122212121121122211221111222221211221111121222221222111111111111111111111", "positions_angstrom": [[0.061, 9.46, 13.059], [4.009, 0.845, 5.84], [1.115, 3.421, 12.306], [4.506, 9.771, 5.954], [3.148, 3.468, 6.307], [2.521, 4.906, 6.903], [2.67, 6.09, 9.487], [8.859, 2.997, 9.261], [4.719, 2.334, 13.426], [9.992, 6.797, 13.89], [6.768, 5.359, 10.718], [2.393, 8.721, 14.439], [1.854, 7.382, 8.933], [7.68, 5.916, 13.088], [6.345, 3.832, 10.567], [4.399, 2.02, 8.2], [7.486, 9.611, 6.146], [4.113, 2.206, 9.826], [2.631, 0.428, 12.828], [5.065, 1.354, 10.862], [6.818, 0.689, 12.709], [7.993, 0.663, 6.005], [10.472, 0.589, 6.389], [8.596, 8.468, 5.732], [5.753, 1.79, 12.267], [6.009, 7.526, 11.712], [9.773, 7.464, 6.288], [3.448, 8.718, 5.243], [9.188, 4.302, 8.417], [3.337, 9.598, 13.381], [3.411, 1.947, 6.902], [9.135, 6.515, 12.569], [0.634, 7.739, 5.398], [0.411, 4.307, 11.159], [2.069, 1.305, 7.56], [3.04, 1.121, 18.485], [9.558, 0.192, 11.16], [7.685, 0.715, 14.067], [9.801, 9.197, 11.638], [7.289, 3.048, 9.562], [2.666, 6.396, 6.195], [0.243, 10.16, 8.785], [8.742, 7.954, 11.908], [2.641, 2.17, 10.431], [1.691, 5.072, 10.398], [9.349, 5.873, 6.215], [5.299, 9.416, 10.02], [2.517, 0.684, 16.954], [0.255, 8.374, 10.576], [8.902, 1.745, 8.283], [4.731, 3.726, 10.235], [9.834, 4.478, 6.928], [3.817, 6.668, 10.461], [6.335, 6.018, 12.143], [10.029, 3.089, 10.416], [1.863, 9.152, 7.083], [10.144, 7.732, 7.864], [6.03, 9.548, 5.373], [9.42, 3.087, 6.123], [0.948, 4.583, 7.077], [9.185, 1.55, 6.683], [3.348, 5.159, 8.261], [5.028, 7.817, 10.438], [7.209, 9.273, 7.709], [2.166, 7.961, 5.969], [6.618, 3.143, 11.995], [0.553, 8.438, 9.006], [9.862, 5.45, 11.596], [1.078, 0.036, 7.445], [4.611, 9.432, 7.552], [5.838, 8.989, 8.507], [5.655, 7.423, 8.895], [6.115, 5.702, 17.47], [3.056, 6.785, 16.132], [1.648, 4.399, 23.112], [6.95, 3.568, 15.279], [8.778, 5.958, 17.642], [4.087, 0.89, 23.161], [9.734, 7.759, 17.833], [9.433, 4.428, 15.684], [1.684, 2.652, 21.155], [4.226, 4.208, 16.164], [1.647, 0.899, 23.108], [6.9, 7.894, 23.112], [8.248, 0.97, 19.168], [5.525, 4.393, 21.638], [0.277, 4.396, 21.636], [8.193, 6.142, 22.736], [0.602, 4.396, 19.512], [6.996, 2.469, 19.085], [3.135, 9.623, 17.015], [1.964, 6.29, 19.104], [2.59, 5.01, 14.127], [4.09, 4.392, 23.162], [5.525, 0.891, 21.639], [9.338, 0.895, 23.164], [4.728, 9.628, 14.351], [1.686, 9.644, 21.154], [5.022, 5.353, 12.803], [9.341, 4.394, 23.162], [9.14, 9.716, 17.809], [8.129, 7.783, 19.17], [9.656, 2.647, 21.346], [0.547, 8.379, 16.326], [5.636, 8.204, 19.564], [8.191, 9.642, 22.737], [9.661, 9.647, 21.348], [4.408, 2.642, 21.348], [7.328, 9.64, 19.046], [5.752, 4.359, 19.557], [6.935, 6.144, 21.153], [9.659, 6.144, 21.343], [3.106, 7.858, 18.947], [6.304, 9.11, 15.451], [5.676, 2.731, 17.58], [9.932, 4.241, 17.676], [8.19, 2.644, 22.739], [4.41, 9.641, 21.346], [6.936, 9.638, 21.155], [6.9, 4.396, 23.109], [1.649, 7.893, 23.106], [2.345, 4.89, 16.115], [1.686, 6.141, 21.15], [9.852, 8.574, 14.73], [8.289, 4.044, 19.035], [4.41, 6.142, 21.346], [0.274, 0.898, 21.638], [5.664, 0.629, 19.527], [0.389, 1.427, 19.321], [5.894, 7.243, 14.96], [5.204, 2.458, 15.578], [1.885, 2.737, 19.055], [9.341, 7.892, 23.158], [8.074, 9.66, 14.327], [0.277, 7.893, 21.634], [5.528, 7.891, 21.639], [2.941, 6.141, 22.734], [2.94, 2.643, 22.737], [4.09, 7.891, 23.162], [7.274, 5.882, 19.068], [2.941, 9.64, 22.736], [6.933, 2.642, 21.156], [6.897, 0.893, 23.109], [4.271, 9.474, 18.84], [3.925, 6.951, 13.997], [9.103, 2.289, 17.09], [7.476, 5.782, 15.642], [5.957, 9.473, 17.415], [3.324, 3.851, 12.448], [3.43, 1.496, 15.903], [0.88, 5.915, 17.373], [0.92, 0.601, 16.84], [6.596, 0.886, 15.303], [0.399, 7.618, 19.446], [4.909, 4.412, 17.895], [9.904, 0.853, 17.928], [3.207, 4.631, 18.537], [2.286, 8.35, 16.146], [8.596, 2.906, 15.471], [3.674, 8.449, 12.304], [1.302, 3.345, 17.171], [0.943, 1.201, 11.753], [8.893, 1.744, 14.19], [8.404, 7.858, 15.951]]}, "run_times": ["melt and quench of 2 cells with the learned potential PET-MAD, 64 runs (164 atoms): 1,967 to 5,320 s each on 4 vCPUs (AMD EPYC, Intel Xeon).", "r²SCAN relaxation, 128 runs (164 atoms): 101 to 835 s each on 16 vCPUs (AMD EPYC, Intel Xeon).", "HSE06 single point, 4 runs (164 atoms): 487 to 615 s each on 16 vCPUs (AMD EPYC)."]}